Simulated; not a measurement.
{"formula": "K3(CO3)F", "space_group": "R-3c", "property": "point defect", "of": {"defect": "O on F's site"}, "method": {"name": "r²SCAN supercell at one k-point, searched from several starting structures in PBEsol, corrected for its size, and set against HSE06's band edges", "program": "VASP 6.6.1, with our DFT code for the band edges and the permittivity, and pydefect 0.10.1 for the correction"}, "notes": ["Charges from +1 to −1 were calculated, in a supercell of 64 atoms whose images lie 10.1 Å apart. There, at one mean-value k-point, away from Γ, VASP relaxed nine defect structures with PBEsol, and then, with r²SCAN, the best at each charge that the defect held. A relaxation stops, often at its first step in the second functional, once it is predicted to gain under 4 meV more in the first or 8 meV in the second, and that gain is counted. One that runs out of steps may have up to 50 meV left. The size correction (after Kumagai and Oba) uses a static permittivity of 6.0 to 6.6 by axis.", "Only the nearest neighbours are listed, so longer bonds may be left out.", "The remaining notes are on the crystal's structure and ground state.", "The gap in r²SCAN is typically 20 to 30% too narrow, by our tests."], "caution": "Some of these results are doubtful; see the notes after them.", "structure": {"cell": {"a": 7.421, "c": 16.106}, "sites": [["K", "18e", 0.4305, 0, 0.25], ["C", "6a", 0, 0, 0.25], ["O", "18e", 0.8254, 0, 0.25], ["F", "6b", 0, 0, 0]], "relaxed_in": "r²SCAN", "starting_structure": "a measured one from the Crystallography Open Database"}, "values": {"stable_charges": null, "transition_levels": null, "formation_energy_with_fermi_level_at_valence_band_top_eV": null, "formation_energy_with_fermi_level_in_mid_gap_eV": null}, "ground_state": {"method": "r²SCAN", "program": "our DFT code", "energy_above_hull_meV_per_atom": 3, "magnetic_order": "none"}, "notes_on_the_results": {"notes": ["The band edges are HSE06's, by our DFT code, 5.9 eV apart. Aligned by the mean electrostatic potential, HSE06's valence-band top lies 0.89 eV below r²SCAN's, and its conduction-band bottom 0.30 eV above r²SCAN's, whose gap is 4.68 eV with the supercell's settings. Unless it is said below, a deep level stays put while those edges move, so its depth changes by that edge's shift.", "The defect's levels aren't settled, since at a charge of +1 a run didn't finish or didn't settle.", "The study goes on without counting those runs of the defect, so none of the numbers below is settled. As the Fermi level rises through the gap, the defect's charge goes from 0 to −1. (0/−1) lies 2.71 eV above the valence-band top and 3.17 eV below the conduction-band bottom. A missing state could only deepen the acceptor level.", "At a charge of −1, it has 6 K at 2.52 Å, where F had 6 K at 2.58 Å. At a charge of 0, with one unpaired electron and 89% of the atoms' spin on one O, it has 6 K at 2.59 to 2.63 Å, where F had 6 K at 2.58 Å.", "Formation energy, not settled: 0.55 eV with the Fermi level in mid-gap (0.78 eV at the valence-band top and −2.39 eV at the conduction-band bottom), under the conditions of growth that favour the defect most, with chemical potentials, counted from the elements at 0 K, of −1.10 eV for O and −4.60 eV for F, in equilibrium with solid KF from the Materials Project and solid K₂O₂ from the Materials Project. Under the conditions that favour it least, it costs 2.28 eV more. Where the energy is below zero, the defect would form until it had moved the Fermi level. These energies put the crystal 3 meV per atom above its competing phases of other formulas, which is within the functional's error, so it is taken as level with them, which narrows the chemical potentials' range or fixes them.", "At a charge of 0 the defect can capture an electron from the conduction-band bottom, which frees 3.17 eV. Its luminescence isn't settled, since its levels aren't, so these numbers are only for information. The atoms then move, by 2.4 amu^½ Å in mass-weighted distance, and give 0.97 eV to phonons, so the emission peaks at 2.19 eV. Of that relaxation, 0.54 eV is the correction for the cell's size, mostly for the ions' polarisation beyond it. The motion and its forces are only those within the cell. By the forces that set off that motion, the phonons' mean energy is 52 meV, and so the Huang–Rhys factor is 19. That makes the band 0.53 eV wide at half its height in the cold, and 0.61 eV at 300 K. The two states' parabolas cross 1.2 eV up, which is the classical barrier to capture without light. Any error in HSE06's gap passes into these energies.", "At a charge of +1 at least one starting structure didn't settle, or rearranged the whole cell, and is left out."], "on_the_method": {"known_error": "This sort of defect wasn't checked systematically, but donors' levels deeper than 0.1 eV were 0.4 eV from measured ones on average, and anion vacancies' 0.6 eV; formation energies were 0.5 eV off for Schottky and Frenkel pairs, nearly all in halides, and a like calculation of neutral oxygen vacancies was 0.8 eV off."}}, "run_times": {"this_property": ["Our DFT code, r²SCAN single point (16 atoms, 50 k-points): 9 s on 4 vCPUs (AMD EPYC).", "Our DFT code, HSE06 single point (16 atoms, 3×3×3 k-mesh): 16 s on 16 vCPUs (AMD EPYC).", "Our DFT code, r²SCAN single point with band energies (16 atoms, 80 k-points, bands at 4 k-points): 12 s on 4 vCPUs (AMD EPYC).", "Our DFT code, r²SCAN DFPT Γ-point phonons, permittivity and Born charges with their ground state (16 atoms, 50 k-points, further k-points of its own for the field's response): 29 s on 16 vCPUs (AMD EPYC).", "pydefect, finite-size charge corrections, 11 runs: 2 to 3 s each on 4 vCPUs, summing to 26 s.", "Its runs, timed or not, include those on the perfect crystal, and any on an element, but not those behind its hull of competing phases."]}}